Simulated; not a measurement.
{"formula": "PbBiO2(NO3)", "space_group": "Cm", "property": "spin–orbit splittings at the band edges", "method": {"name": "r²SCAN with spin–orbit coupling", "program": "dft", "known_error": "In our tests on 11 semiconductors with no atom heavier than tellurium, r²SCAN's split-off energies were typically 5% under the measured ones (in Carrier and Wei, arXiv:cond-mat/0403409), while its gaps are usually too narrow, and its spin splittings have had only one test against measurement (Sakano et al., arXiv:1205.3005)."}, "notes": ["The bands, and so the gap, were made self-consistent with spin–orbit coupling, with no atom moved.", "Coordinates of k are in the reciprocal axes of the conventional cell.", "The remaining notes are on the crystal's structure and ground state.", "Without spin–orbit coupling, a wide gap in r²SCAN+rVV10 of an oxide of Bi is typically within about 10% of the measured edge of absorption."], "structure": {"cell": {"a": 5.615, "b": 14.439, "c": 5.642, "beta": 90.1}, "sites": [["Pb", "4b", 0, 0.1593, 0], ["Bi", "4b", 0.0099, 0.326, 0.5002], ["N", "2a", -0.0059, 0, 0.4604], ["N", "2a", 0.5212, 0, 0.9575], ["O", "2a", 0.6669, 0, 0.7903], ["O", "2a", 0.826, 0, 0.3154], ["O", "4b", 0.077, 0.0755, 0.533], ["O", "4b", 0.2569, 0.2488, 0.2632], ["O", "4b", 0.2576, 0.2487, 0.7392], ["O", "4b", 0.4492, 0.0757, 0.0401]], "relaxed_in": "r²SCAN+rVV10", "starting_structure": "a guess, made by putting other elements into another crystal's structure, and relaxing or resizing it with learned potentials"}, "values": {"r²SCAN_gap_without_the_coupling_eV": 2.37, "r²SCAN_gap_with_the_coupling_eV": 2.3, "valence_top_at": "Γ", "conduction_bottom_at": "near k = (0.07, 0, 0.06)", "valence_spin_splitting_meV": 0, "valence_spin_splitting_coefficient_α_eV_Å": "under 0.05", "conduction_spin_splitting_meV": 15, "conduction_spin_splitting_coefficient_α_eV_Å": 0.13}, "ground_state": {"method": "r²SCAN+rVV10", "program": "dft", "energy_above_hull_meV_per_atom": 0, "magnetic_order": "none"}, "notes_on_the_results": {"notes": ["Without the coupling, neither edge is a threefold level that lies clear of the other bands, so no split-off energy is given.", "Spins at the valence edge: the band's two branches lie within 1 meV of each other. Near Γ they have no splitting that is linear in k, or one with a coefficient under 0.05 eV Å.", "Spins at the conduction edge: the band's two branches lie 15 meV apart. The edge lies 0.099 Å⁻¹ from Γ, where time reversal makes them meet, and 5.0 meV lower than the band there. Near Γ they part by 2αk, with a linear coefficient α of 0.13 eV Å roughly along [1 0 −3] and next to nothing across it. The edge's offset is partly in a direction with less splitting, and parts the levels only as 0.047 Å⁻¹ would at the largest α. The spins keep mostly to one axis, along [0 1 0]. Their component along it makes up 96% of their squared length, with each direction of k weighted by its splitting squared. Rashba's pattern makes up 62% of the spins' squared length, with the same weights."]}, "run_times": {"this_property": ["r²SCAN single point (16 atoms, 36 k-points): 20 s on 4 vCPUs (Intel Xeon).", "r²SCAN single point (16 atoms, 192 k-points): 16 s on 16 vCPUs (Intel Xeon).", "r²SCAN single point with band energies (16 atoms, 36 k-points, bands at 102 k-points): 11 s on 16 vCPUs (Intel Xeon).", "r²SCAN single point with band energies (16 atoms, 36 k-points, bands at 5 k-points): 24 s on 4 vCPUs (Intel Xeon).", "r²SCAN+SOC single point with band energies (16 atoms, 36 k-points, with a search for the band edges over many further k-points): 33 s on 16 vCPUs (AMD EPYC).", "Together these used 19 vCPU-minutes."]}}